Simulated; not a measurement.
{"formula": "C4H8CaO10P2", "space_group": "P2/c", "property": "spin–orbit splittings at the band edges", "method": {"name": "r²SCAN with spin–orbit coupling", "program": "dft", "known_error": "In our tests on 11 semiconductors with no atom heavier than tellurium, r²SCAN's split-off energies were typically 5% under the measured ones (in Carrier and Wei, arXiv:cond-mat/0403409), while its gaps are usually too narrow, and its spin splittings have had only one test against measurement (Sakano et al., arXiv:1205.3005)."}, "notes": ["The bands, and so the gap, were made self-consistent with spin–orbit coupling, with no atom moved.", "The crystal has an inversion, which with time reversal keeps every level twofold, so no band's spins are split.", "Coordinates of k are in the reciprocal axes of the conventional cell.", "The remaining notes are on the crystal's structure and ground state.", "The gap in r²SCAN+rVV10 is typically 20 to 30% too narrow, by our tests."], "structure": {"cell": {"a": 12.824, "b": 5.45, "c": 7.294, "beta": 105.81}, "sites": [["Ca", "2e", 0, 0.1223, 0.25], ["H", "4g", 0.1575, 0.2887, 0.0309], ["H", "4g", 0.2815, 0.3212, 0.5281], ["H", "4g", 0.2926, 0.0549, 0.6711], ["H", "4g", 0.4979, 0.2876, 0.0309], ["C", "4g", 0.285, 0.2542, 0.6706], ["C", "4g", 0.3793, 0.3657, 0.8145], ["P", "4g", 0.1575, 0.3256, 0.7195], ["O", "4g", 0.068, 0.1883, 0.5797], ["O", "4g", 0.1401, 0.3996, 0.2251], ["O", "4g", 0.1702, 0.1991, 0.9187], ["O", "4g", 0.3984, 0.4128, 0.3186], ["O", "4g", 0.4365, 0.2056, 0.9339]], "relaxed_in": "r²SCAN+rVV10", "starting_structure": "a measured one from the Crystallography Open Database"}, "values": {"r²SCAN_gap_without_the_coupling_eV": 5.64, "r²SCAN_gap_with_the_coupling_eV": 5.64, "valence_top_at": "zone-boundary point k = (0, 0.5, 0)", "conduction_bottom_at": "zone-boundary point k = (0.5, 0, 0)", "valence_spin_splitting_meV": 0, "valence_spin_splitting_coefficient_α_eV_Å": 0, "conduction_spin_splitting_meV": 0, "conduction_spin_splitting_coefficient_α_eV_Å": 0}, "ground_state": {"method": "r²SCAN+rVV10", "program": "dft", "energy_above_hull_meV_per_atom": 122, "magnetic_order": "none"}, "notes_on_the_results": {"notes": ["Without the coupling, neither edge is a threefold level that lies clear of the other bands, so no split-off energy is given."]}, "run_times": {"this_property": ["r²SCAN single point, 2 runs (50 atoms): 10 s (24 k-points) and 14 s (80 k-points) on 16 vCPUs (AMD EPYC).", "r²SCAN single point with band energies, 2 runs (50 atoms, 24 k-points): 19 s (bands at 41 k-points) and 23 s (bands at 63 k-points) on 16 vCPUs (AMD EPYC).", "r²SCAN+SOC single point with band energies (50 atoms, 24 k-points, with a search for the band edges over many further k-points): 33 s on 16 vCPUs (AMD EPYC).", "Together these used 26 vCPU-minutes."]}}